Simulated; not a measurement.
{"formula": "In3AlAs4", "space_group": "P-43m", "property": "point defect", "of": {"defect": "C on As's site"}, "method": {"name": "HSE06 supercell at one k-point, with the atoms relaxed from where r²SCAN+rVV10 left them after a search in PBEsol, and corrected for its size, with r²SCAN+rVV10's changes of energy in a larger supercell of 96 atoms", "program": "VASP 6.6.1, with our DFT code for the band gap and the permittivities, and pydefect 0.10.1 for the correction", "known_error": "Only two deep acceptors' levels were checked, which were 0.06 and 0.13 eV deeper than measured; those tests had no larger supercell and no relaxation in the hybrid."}, "notes": ["Charges from +1 to −1 were calculated, in a supercell of 48 atoms whose images lie 10.3 Å apart. There, at one mean-value k-point, away from Γ, VASP relaxed eleven defect structures with PBEsol, and then, with r²SCAN+rVV10, the best at each charge that the defect held. A relaxation stops, often at its first step in the second functional, once it is predicted to gain under 4 meV more in the first or 8 meV in the second, and that gain is counted. One that runs out of steps may have up to 50 meV left. The size correction (after Kumagai and Oba) uses a static permittivity of 13.6.", "Only the nearest neighbours are listed, so longer bonds may be left out.", "A shallow level's depth isn't the hybrid's own, since the model takes its mass and permittivity from the study in r²SCAN."], "caution": "Some of these results are doubtful; see the notes after them.", "values": {"host_band_gap_eV": 1.03, "stable_charges": [0, -1], "transition_levels": [{"charges": "0/-1", "above_valence_band_eV": 0.04, "below_conduction_band_eV": 0.99, "kind": "shallow acceptor"}]}, "structure": {"cell": {"a": 5.972}, "sites": [["In", "3c", 0, 0.5, 0.5], ["Al", "1a", 0, 0, 0], ["As", "4e", 0.2391, 0.2391, 0.2391]], "relaxed_in": "r²SCAN+rVV10", "starting_structure": "an ordered model of a disordered alloy, made by putting other elements into a structure from the Materials Project or the Crystallography Open Database and relaxing it with the learned potential PET-OMat"}, "ground_state": {"method": "r²SCAN+rVV10", "program": "our DFT code", "energy_above_hull_meV_per_atom": 8, "magnetic_order": "none"}, "notes_on_the_results": {"notes": ["VASP then relaxed the perfect cell and three of the defect's structures in HSE06, on the same lattice but without dispersion forces. The perfect cell's atoms hardly moved. The valence-band top is the perfect cell's highest level, moved by r²SCAN's step from its k-point to the true top, and the gap of 1.0 eV is HSE06's by our DFT code.", "With r²SCAN+rVV10, VASP also relaxed the states that are stable or nearly so in a larger supercell, of 96 atoms whose images lie 14.6 Å apart, and corrected them likewise. That changed their energies by −0.02 eV at −1. HSE06 wasn't run in that cell, and its energies at those charges are given the same changes.", "As the Fermi level rises through the gap, the defect's charge goes from 0 to −1. (0/−1) is shallow: no deeper state of its hole was found, and a hydrogen-like model with a calculated band mass of 0.6 free-electron masses binds it by roughly 0.044 eV. No positive state was found to be stable in the gap.", "Counting from the valence-band top, the study from r²SCAN+rVV10's energies, in the same gap, has (0/−1) shallow, about 0.044 eV from the valence-band top by a hydrogen-like model.", "At a charge of −1, it has 1 Al at 2.00 Å and 3 In at 2.24 Å, where As had 1 Al at 2.47 Å and 3 In at 2.63 Å.", "In HSE06 some of the charge is in a band at a charge of 0, so that state is left out.", "The defect's own relaxation in HSE06 gained 0.01 eV at +1 and 0.01 eV at −1.", "These further numbers aren't settled. A state at a charge of 0 isn't counted, since some of the charge is in a band. If it is counted, then by HSE06's own states, at +1, 0 and −1, (0/−1) lies 0.16 eV inside the valence band. The energy of so spread a hole depends on the cell. At its one k-point, the perfect crystal's highest filled level lies 0.46 eV below the valence-band top, and the hole gains up to 0.10 eV by exchange with itself.", "The remaining notes are on the crystal's structure and ground state.", "At its size, the gap in r²SCAN+rVV10 is typically 20 to 40% too narrow, by our tests, and can be under half the real one."]}, "run_times": {"this_property": ["Our DFT code, r²SCAN single point, 2 runs (8 atoms): 5 s (54 k-points) and 7 s (256 k-points) on 4 vCPUs (AMD EPYC).", "Our DFT code, r²SCAN single point with band energies, 3 runs (8 atoms): from 3 s (5×5×5 k-mesh, bands at 4 k-points) to 12 s (108 k-points, bands at 51 k-points) on 4 vCPUs (AMD EPYC), summing to 20 s.", "Our DFT code, HSE06 single point (8 atoms, 5×5×5 k-mesh): 27 s on 16 vCPUs (AMD EPYC).", "Our DFT code, r²SCAN DFPT Γ-point phonons, permittivity and Born charges with their ground state (8 atoms, 256 k-points, 256-point k-mesh for the density and further k-points of its own for the field's response): 51 s on 16 vCPUs (AMD EPYC).", "pydefect, finite-size charge corrections, 13 runs: 2 s each on 4 vCPUs (AMD EPYC), summing to 26 s.", "Its runs, timed or not, include those on the perfect crystal, and the semilocal search for the defect's structures."]}}